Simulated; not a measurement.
{"formula": "NaPdInF6", "space_group": "P-31c", "property": "effective masses", "method": {"name": "r²SCAN without spin–orbit coupling or phonons, as the bare bands' conductivity masses, averaged over each edge's carriers at 300 K", "program": "The DFT code and BoltzTraP2 26.3.1"}, "notes": ["A carrier's mass is the harmonic mean over directions.", "The distance to the next band is the least at one k-point, among the states within 0.1 eV of the edge.", "A density-of-states mass is that of one band with both spins which would hold as many carriers.", "Spin–orbit coupling on its heavy atoms can change the masses markedly.", "The moments are held in their order, which a real crystal may have lost at 300 K. Another order, even of nearly the same energy, can halve or double a heavy mass.", "Values are capped at 50 mₑ. A heavier mass is only rough, and the interpolation's noise can make it far too light.", "Coordinates of k are in the reciprocal axes of the conventional cell.", "The remaining notes are on the crystal's structure and ground state.", "r²SCAN can choose the wrong magnetic order, or give one to a crystal that really has none."], "caution": "Some of these results are doubtful; see the notes after them.", "structure": {"cell": {"a": 5.635, "c": 9.322}, "sites": [["Na", "2b", 0, 0, 0], ["Pd", "2c", "1/3", "2/3", 0.25], ["In", "2d", "2/3", "1/3", 0.25], ["F", "12i", 0.0128, 0.3555, 0.6327]], "relaxed_in": "r²SCAN", "starting_structure": "a calculated one from the Alexandria database"}, "values": {"electron_mass_mₑ": 34, "electron_masses_by_direction_mₑ": {"in the ab plane": 26, "along c": "over 50"}, "electron_density_of_states_mass_mₑ": 22, "effective_density_of_conduction_states_at_300_K_per_cm3": 2.6e+21, "conduction_bottom_at": "near k = (0.43, 0.14, 0.25)", "distance_to_the_next_conduction_band_of_its_spin_eV": 0.0, "distance_to_the_conduction_bottom_of_the_other_spin_eV": 1.14, "hole_mass_mₑ": 43, "hole_masses_by_direction_mₑ": {"in the ab plane": 34, "along c": "over 50"}, "hole_density_of_states_mass_mₑ": 28, "effective_density_of_valence_states_at_300_K_per_cm3": 3.8e+21, "valence_top_at": "near k = (0.66, −0.32, 0.36)", "distance_to_the_next_valence_band_of_its_spin_eV": 0.0, "distance_to_the_valence_top_of_the_other_spin_eV": 0.33}, "ground_state": {"method": "r²SCAN", "program": "dft", "energy_above_hull_meV_per_atom": 33, "magnetic_order": "ferromagnetic", "kind_of_order_is_decided_in_this_method": false}, "notes_on_the_results": {"notes": ["Electrons, whose edge lies at a point near k = (0.43, 0.14, 0.25): 26.5 mₑ in the ab plane and 75 along c, with a harmonic mean of 33.8. Their density-of-states mass, that of one band with both spins which would hold as many carriers as all their valleys do, is 21.9 mₑ. At the edge's own wavevector, the next band of its spin lies 0.04 eV higher. Among the states within 0.1 eV of the edge, that vertical distance falls to zero. The other spin's edge lies about 1.14 eV higher.", "Holes, whose edge lies at a point near k = (0.66, −0.32, 0.36): 34.3 mₑ in the ab plane and 92 along c, with a harmonic mean of 43.4. Their density-of-states mass, that of one band with both spins which would hold as many carriers as all their valleys do, is 28.2 mₑ. At the edge's own wavevector, the next band of its spin lies 0.06 eV lower. Among the states within 0.1 eV of the edge, that vertical distance falls to zero. The other spin's edge lies about 0.33 eV lower.", "The gap of these bands, 2.44 eV, is well under HSE06's, 4.23, so their edges may be other states than the real ones, or have other shapes.", "A check of the slopes at some points suggests that the interpolation makes the electrons about 11% too heavy.", "The remaining notes are on the crystal's structure and ground state.", "The magnetic order is undecided, since the lowest states are too close to rank with confidence.", "Without a U, the gap in r²SCAN of a compound with moments on an open d shell can be several times too narrow."], "on_the_method": {"known_error": "We have no test on magnets or on bands as narrow as its electrons' and holes', whose masses depend strongly on the functional, and whose real carriers often hop as small polarons."}}, "run_times": {"this_property": ["r²SCAN single point with band energies, 5 runs (18 atoms, 196 k-points, spin-polarised): from 14 s (bands at 2 k-points) to 78 s (bands at 320 k-points) on 16 vCPUs (Intel Xeon), summing to 3.7 min.", "BoltzTraP2, band interpolation and Boltzmann transport (18 atoms, 14 bands, 60 irreducible k-points): 5 s on 4 vCPUs (AMD EPYC).", "Together these used 59 vCPU-minutes."]}}